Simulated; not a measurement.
{"material": "amorphous SiO₂/largely crystalline HfO₂ with an oxide layer of 75% Te and 25% Ga", "family": "dipole layers between amorphous silica and largely crystalline hafnia", "design": {"dopant": "Ga", "codopant": "Te", "share": 75}, "added_cations_1e14_per_cm2": {"Ga": 1.81, "Te": 5.44}, "method": "Learned potentials made this structure. NEP89 quenched the two films, and PET-MAD relaxed them, and then, with every mass set to 25 u, melted the middle of the stack at 5000 K, held it at 3200 K for 4.5 ps, cooled it to 1400 K in 9 ps and then to 100 K, and relaxed it. r²SCAN at 500 eV (PAW, Γ point, dipole correction) then relaxed it for up to 12 steps, towards 0.12 eV/Å. Atoms tagged 0 stayed where the potentials put them, and those tagged 2 moved as one body. The undoped stacks' and crystalline oxides' values were calculated beforehand in the DFT code, with the same PAW files. A threshold shift is the vacuum step of a blank, which is the same stack with a layer of HfO₂, less this stack's.", "check_against_measurements": "This method missed its check: for six elements, differences between mean shifts were 0.32 V off, where 0.25 was allowed and predicting no change gives 0.44. That supports a large change's direction, and not its size. The other quantities are unchecked. No measured shift was compared for Ga. No measured shift was compared for Te.", "limits": "There is no silicon channel, gate metal or fixed charge, and the layer was put at the interface by hand. The potentials have no explicit long-range electrostatics. PET-MAD's energies favour large dipoles more than r²SCAN's do, so it probably exaggerates differences between layers. The slab's free faces can set its gap. The melt's height is fixed by an assumed volume for each oxide, which the added thickness mostly repeats.", "note": "This is one small glass. Its step scatters from glass to glass by 0.6 to 1.2 V, depending on the layer, so only the mean of many is a prediction. A state's shares are as the DFT code divides it among the atoms, and another division would give other shares.", "zero_of_the_shifts": "The blank only adds HfO₂ to HfO₂, which should shift nothing, yet its vacuum step lies 0.26 ± 0.05 V from that of the stack with no layer, for an unknown cause. So the zero of these shifts is unsure by about that much, and those from the blank were mostly more negative than the measured ones.", "threshold_shift_of_all_cells_V": {"mean": -0.64, "standard_error": 0.068, "cells": 127, "mean_from_the_stack_with_no_layer": -0.374}, "r2SCAN": {"vacuum_step_hafnia_less_silica_eV": -2.093, "slab_gap_eV": 3.262, "highest_filled_state_shares": {"O": 0.8, "Si": 0.02, "Hf": 0.02, "Ga": 0.0, "Te": 0.16}, "lowest_empty_state_shares": {"O": 0.45, "Si": 0.01, "Hf": 0.03, "Ga": 0.0, "Te": 0.51}, "threshold_shift_V": 0.197, "largest_force_left_eV_per_angstrom": 0.046, "dopants": {"Ga": {"effective_coordination_number": 3.95, "oxygen_bond_angstrom": 1.842, "share_of_its_oxygens_on_Si": 0.38, "share_of_its_oxygens_on_Hf": 0.5}, "Te": {"effective_coordination_number": 3.46, "oxygen_bond_angstrom": 1.953, "share_of_its_oxygens_on_Si": 0.2, "share_of_its_oxygens_on_Hf": 0.75}}, "Si_O_Si_bridges": 42, "oxygens_on_one_Si": 12, "O_O_bonds": 0}, "structure_from_the_learned_potentials": {"cell_angstrom": [10.5, 10.5, 30.0], "elements": "O O O O Si Si O Si Si Si Si O O Si O O O O Si O O O Si O O O Si Si O Si Si Si Si O O O O Si O O O Si O Si O O O O Si O O O O O O Si Si O Si O O O O O Si O O O O Si O O Hf O O O O O O O O O O O O O O Hf O Hf O Hf O O Hf O O O O O Hf Hf O Hf O O O O O Hf O Hf Hf Hf O Hf O Hf O Hf O O O O O O Hf Hf Hf O Hf O O O Hf Hf Hf O O O O Hf Hf O O Ga O O Te O O Te Te O Te O Te O O Te O O O O O Ga O", "tags": "11100110101111110100100100100100010101110111101110000011010011101010010111211112112221122211221212112121222222211222121212121112221211212112111211111111111111111111111", "positions_angstrom": [[1.389, 3.266, 10.519], [0.41, 5.567, 13.649], [1.11, 5.87, 10.995], [1.158, 9.436, 7.413], [10.282, 9.322, 8.219], [6.639, 5.553, 12.506], [4.09, 6.574, 10.885], [3.871, 9.848, 6.727], [1.29, 1.772, 10.982], [7.702, 5.45, 6.678], [3.645, 0.298, 9.564], [6.244, 9.948, 12.456], [2.534, 6.762, 12.923], [7.075, 9.415, 15.524], [6.276, 7.861, 18.852], [9.539, 3.533, 12.7], [6.388, 6.367, 6.479], [0.841, 9.984, 12.572], [8.786, 3.986, 9.072], [4.925, 8.612, 6.557], [10.208, 4.692, 9.185], [4.45, 1.598, 9.048], [5.206, 7.167, 7.24], [10.313, 1.139, 10.972], [5.641, 7.363, 8.805], [8.546, 9.056, 5.639], [3.781, 5.906, 12.323], [4.771, 2.083, 7.535], [7.656, 3.997, 5.944], [1.116, 4.714, 9.903], [1.164, 9.407, 5.801], [3.706, 4.853, 8.135], [9.131, 0.048, 6.042], [4.938, 4.861, 9.198], [3.899, 6.18, 7.2], [8.174, 3.473, 10.446], [9.299, 10.493, 7.672], [8.14, 3.118, 12.034], [3.82, 9.323, 13.146], [6.617, 6.012, 10.942], [9.624, 7.906, 7.758], [10.205, 10.018, 11.345], [4.384, 1.412, 12.436], [7.648, 0.102, 12.819], [4.405, 9.959, 10.678], [0.422, 7.996, 5.393], [2.212, 0.803, 10.111], [7.901, 6.149, 13.219], [5.379, 6.24, 9.945], [3.931, 3.467, 7.303], [6.352, 2.299, 7.403], [4.395, 0.877, 6.492], [0.125, 0.099, 5.335], [2.744, 9.601, 5.542], [10.351, 7.647, 12.558], [1.235, 0.607, 13.682], [9.46, 7.758, 6.123], [8.772, 9.74, 12.022], [7.792, 2.586, 6.749], [8.871, 6.288, 5.903], [6.825, 3.931, 12.627], [7.736, 1.591, 12.263], [7.594, 9.784, 17.012], [8.246, 1.367, 5.76], [4.684, 10.306, 12.234], [8.867, 2.793, 7.961], [1.8, 1.817, 12.587], [2.251, 5.004, 8.834], [7.91, 5.144, 8.284], [0.962, 6.511, 12.448], [3.472, 9.816, 8.315], [10.424, 9.32, 9.87], [9.296, 7.026, 14.279], [10.34, 2.912, 16.542], [1.486, 9.482, 24.662], [5.907, 4.027, 18.687], [0.314, 9.554, 21.121], [3.587, 7.6, 18.941], [8.684, 4.06, 18.87], [6.728, 5.984, 24.664], [3.27, 9.521, 20.96], [7.533, 2.324, 17.106], [1.8, 7.732, 22.845], [9.544, 9.487, 24.612], [9.54, 5.991, 24.619], [3.513, 0.989, 18.883], [0.404, 5.194, 19.389], [5.581, 0.734, 24.233], [4.331, 4.241, 22.652], [8.173, 5.987, 23.143], [5.775, 9.54, 20.631], [4.736, 7.834, 20.504], [4.33, 0.734, 22.647], [7.056, 4.236, 22.849], [9.513, 5.677, 17.744], [7.055, 0.735, 22.848], [3.18, 5.944, 21.038], [4.286, 5.994, 24.61], [8.773, 5.996, 21.058], [0.342, 7.994, 15.334], [5.585, 4.236, 24.236], [4.708, 0.764, 20.486], [7.055, 7.736, 22.851], [4.542, 4.198, 20.469], [1.804, 0.734, 22.845], [9.583, 0.736, 22.658], [9.542, 2.485, 24.613], [6.729, 9.486, 24.664], [1.801, 4.238, 22.839], [2.918, 9.483, 23.128], [4.288, 9.487, 24.602], [9.86, 0.741, 20.557], [10.396, 3.79, 14.501], [0.338, 0.734, 24.24], [9.582, 4.238, 22.66], [5.58, 7.735, 24.237], [1.252, 6.302, 17.312], [0.339, 4.235, 24.24], [1.876, 3.511, 14.523], [0.336, 7.733, 24.243], [5.645, 5.945, 20.209], [1.485, 5.98, 24.663], [8.399, 9.395, 20.743], [1.485, 2.488, 24.656], [10.455, 1.331, 14.391], [3.1, 2.465, 20.892], [7.241, 2.519, 19.222], [2.921, 5.986, 23.131], [8.171, 9.486, 23.141], [4.288, 2.486, 24.601], [9.692, 4.186, 20.587], [6.729, 2.485, 24.66], [8.425, 2.484, 20.997], [5.482, 9.484, 15.503], [8.173, 2.485, 23.139], [9.7, 7.782, 20.514], [2.92, 2.487, 23.127], [6.108, 0.82, 18.948], [0.468, 2.511, 20.509], [9.583, 7.732, 22.658], [1.103, 7.699, 19.772], [2.25, 6.116, 19.171], [7.249, 9.685, 18.969], [4.33, 7.734, 22.649], [5.494, 2.127, 15.153], [1.76, 9.39, 19.968], [3.392, 4.293, 12.238], [3.257, 4.351, 18.95], [2.046, 2.196, 19.166], [2.449, 0.46, 14.723], [7.509, 5.799, 17.3], [9.274, 1.417, 16.148], [3.458, 2.826, 13.574], [1.038, 0.448, 19.174], [6.72, 3.346, 15.664], [2.937, 8.489, 16.164], [1.9, 7.015, 15.645], [9.56, 5.409, 15.688], [7.777, 0.033, 14.463], [5.884, 6.033, 18.163], [5.725, 2.541, 20.747], [8.386, 2.668, 14.84], [5.177, 5.935, 13.182], [7.831, 8.066, 15.078], [8.667, 0.847, 18.969], [3.776, 9.599, 14.935], [9.174, 7.417, 18.623]]}, "structure_after_r2SCAN": {"cell_angstrom": [10.5, 10.5, 30.0], "elements": "O O O O Si Si O Si Si Si Si O O Si O O O O Si O O O Si O O O Si Si O Si Si Si Si O O O O Si O O O Si O Si O O O O Si O O O O O O Si Si O Si O O O O O Si O O O O Si O O Hf O O O O O O O O O O O O O O Hf O Hf O Hf O O Hf O O O O O Hf Hf O Hf O O O O O Hf O Hf Hf Hf O Hf O Hf O Hf O O O O O O Hf Hf Hf O Hf O O O Hf Hf Hf O O O O Hf Hf O O Ga O O Te O O Te Te O Te O Te O O Te O O O O O Ga O", "tags": "11100110101111110100100100100100010101110111101110000011010011101010010111211112112221122211221212112121222222211222121212121112221211212112111211111111111111111111111", "positions_angstrom": [[1.473, 3.266, 10.538], [0.459, 5.623, 13.652], [1.139, 5.859, 11.008], [1.158, 9.436, 7.413], [10.282, 9.322, 8.219], [6.68, 5.64, 12.529], [4.11, 6.599, 10.888], [3.871, 9.848, 6.727], [1.356, 1.775, 11.008], [7.702, 5.45, 6.678], [3.681, 0.285, 9.569], [6.302, 10.038, 12.511], [2.57, 6.798, 12.922], [7.17, 9.506, 15.569], [6.43, 7.993, 18.918], [9.594, 3.609, 12.713], [6.388, 6.367, 6.479], [0.869, 10.032, 12.603], [8.786, 3.986, 9.072], [4.925, 8.612, 6.557], [10.22, 4.655, 9.218], [4.45, 1.598, 9.048], [5.206, 7.167, 7.24], [10.364, 1.177, 10.993], [5.641, 7.363, 8.805], [8.546, 9.056, 5.639], [3.826, 5.946, 12.332], [4.771, 2.083, 7.535], [7.656, 3.997, 5.944], [1.138, 4.699, 9.915], [1.164, 9.407, 5.801], [3.706, 4.853, 8.135], [9.131, 0.048, 6.042], [4.936, 4.868, 9.209], [3.899, 6.18, 7.2], [8.178, 3.502, 10.462], [9.299, 10.493, 7.672], [8.188, 3.195, 12.056], [3.889, 9.36, 13.14], [6.635, 6.04, 10.951], [9.624, 7.906, 7.758], [10.243, 10.055, 11.359], [4.414, 1.464, 12.439], [7.709, 0.185, 12.866], [4.502, 9.996, 10.681], [0.422, 7.996, 5.393], [2.261, 0.767, 10.169], [7.916, 6.282, 13.256], [5.393, 6.246, 9.947], [3.931, 3.467, 7.303], [6.352, 2.299, 7.403], [4.395, 0.877, 6.492], [0.125, 0.099, 5.335], [2.744, 9.601, 5.542], [10.394, 7.689, 12.539], [1.298, 0.64, 13.713], [9.46, 7.758, 6.123], [8.817, 9.812, 12.067], [7.792, 2.586, 6.749], [8.871, 6.288, 5.903], [6.902, 4.025, 12.688], [7.789, 1.676, 12.328], [7.663, 9.911, 17.06], [8.246, 1.367, 5.76], [4.746, 10.361, 12.238], [8.867, 2.793, 7.961], [1.861, 1.845, 12.619], [2.251, 5.004, 8.834], [7.91, 5.144, 8.284], [1.002, 6.55, 12.433], [3.472, 9.816, 8.315], [10.425, 9.35, 9.879], [9.37, 7.102, 14.29], [10.456, 2.997, 16.565], [1.676, 9.627, 24.725], [6.069, 4.176, 18.754], [0.484, 9.705, 21.195], [3.742, 7.755, 19.0], [8.852, 4.202, 18.935], [6.918, 6.129, 24.728], [3.43, 9.663, 21.032], [7.663, 2.464, 17.16], [1.99, 7.877, 22.908], [9.733, 9.632, 24.676], [9.73, 6.136, 24.683], [3.659, 1.105, 18.967], [0.578, 5.333, 19.467], [5.771, 0.88, 24.297], [4.52, 4.387, 22.715], [8.362, 6.133, 23.206], [5.937, 9.68, 20.689], [4.894, 7.97, 20.559], [4.52, 0.88, 22.71], [7.246, 4.382, 22.912], [9.665, 5.802, 17.79], [7.245, 0.881, 22.912], [3.354, 6.093, 21.089], [4.476, 6.139, 24.673], [8.944, 6.138, 21.126], [0.491, 8.011, 15.31], [5.774, 4.381, 24.3], [4.877, 0.909, 20.549], [7.244, 7.881, 22.915], [4.702, 4.347, 20.523], [1.993, 0.88, 22.908], [9.772, 0.881, 22.722], [9.732, 2.631, 24.677], [6.919, 9.631, 24.728], [1.991, 4.383, 22.903], [3.108, 9.629, 23.192], [4.477, 9.632, 24.665], [10.024, 0.88, 20.61], [10.473, 3.86, 14.507], [0.528, 0.879, 24.303], [9.772, 4.383, 22.723], [5.77, 7.88, 24.301], [1.386, 6.416, 17.354], [0.528, 4.38, 24.304], [1.951, 3.569, 14.511], [0.526, 7.878, 24.306], [5.828, 6.087, 20.269], [1.674, 6.126, 24.726], [8.572, 9.536, 20.798], [1.675, 2.633, 24.719], [10.54, 1.407, 14.435], [3.266, 2.618, 20.944], [7.398, 2.667, 19.279], [3.111, 6.131, 23.195], [8.36, 9.631, 23.204], [4.478, 2.632, 24.664], [9.861, 4.326, 20.646], [6.919, 2.631, 24.724], [8.602, 2.622, 21.056], [5.578, 9.543, 15.508], [8.362, 2.631, 23.203], [9.866, 7.924, 20.574], [3.11, 2.632, 23.19], [6.267, 0.968, 19.018], [0.653, 2.65, 20.562], [9.773, 7.878, 22.722], [1.275, 7.833, 19.864], [2.408, 6.262, 19.206], [7.398, 9.826, 19.026], [4.52, 7.879, 22.712], [5.616, 2.219, 15.245], [1.924, 9.533, 20.031], [3.464, 4.324, 12.254], [3.428, 4.511, 19.0], [2.206, 2.318, 19.214], [2.499, 0.448, 14.758], [7.665, 5.946, 17.374], [9.391, 1.514, 16.191], [3.524, 2.886, 13.576], [1.195, 0.585, 19.234], [6.835, 3.442, 15.709], [3.096, 8.429, 16.117], [2.01, 7.003, 15.635], [9.664, 5.49, 15.722], [7.861, 0.123, 14.509], [6.044, 6.175, 18.223], [5.891, 2.692, 20.812], [8.486, 2.756, 14.893], [5.213, 6.005, 13.201], [7.974, 8.167, 15.17], [8.824, 0.981, 19.02], [3.868, 9.624, 14.928], [9.356, 7.543, 18.686]]}, "run_times": ["melt and quench of 2 cells with the learned potential PET-MAD, 64 runs (167 atoms): 2,304 to 5,700 s each on 4 vCPUs (AMD EPYC, Intel Xeon).", "r²SCAN relaxation, 128 runs (167 atoms): 124 to 1,288 s each on 16 vCPUs (AMD EPYC, Intel Xeon).", "HSE06 single point, 3 runs (167 atoms): 437 to 602 s each on 16 vCPUs (AMD EPYC)."]}